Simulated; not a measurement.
{"formula": "MgPdIn", "space_group": "Pnma", "property": "electric field gradients and quadrupole couplings", "method": {"name": "r²SCAN", "program": "our DFT code", "known_error": "In our tests on 74 crystals, 83 quadrupole couplings of various elements lay typically 10% from the measured ones, and within 25% four times in five, though small ones can be far off."}, "notes": ["The gradients are for atoms at rest. Vzz is the tensor's principal value of largest size. A coupling is the size of eQVzz/h, for the isotope's tabulated quadrupole moment Q (Stone, IAEA, INDC(NDS)-0833, 2021).", "Spin–orbit coupling is left out, which can move the gradients at and beside In. In our tests it moved some heavy elements' by next to nothing, and Bi's in Bi₂Se₃ by over half.", "The gradient at Pd is what is left of large parts that cancel. In our repeats of gradients over 0.3 × 10²¹ V/m² that passed our other checks, our DFT code's and VASP's sizes differed by over a quarter at 3 of 36 sites of Pd and 12 of 55 of Pt."], "caution": "Some of these results are doubtful; see the notes after them.", "values": {"sites": {"Mg": {"Vzz_1e21_V_per_m2": 1.79, "asymmetry": 0.22, "isotope": "25Mg", "quadrupole_coupling_size_MHz": 8.59, "highest_NQR_line_MHz": 2.55}, "Pd": {"Vzz_1e21_V_per_m2": 2.95, "asymmetry": 0.55, "isotope": "105Pd", "quadrupole_coupling_size_MHz": 47.1, "highest_NQR_line_MHz": 13.4}, "In": {"Vzz_1e21_V_per_m2": -9.72, "asymmetry": 0.81, "Vzz_axis": "at 18° to its shortest bond (to Pd)", "isotope": "115In", "quadrupole_coupling_size_MHz": 181, "highest_NQR_line_MHz": 28.6}}}, "structure": {"cell": {"a": 5.808, "b": 4.354, "c": 8.824}, "sites": [["Mg", "4c", 0.0456, 0.25, 0.203], ["Pd", "4c", 0.2335, 0.25, 0.8526], ["In", "4c", 0.1896, 0.25, 0.5464]], "relaxed_in": "r²SCAN", "starting_structure": "a guess, made by putting other elements into another crystal's structure, and relaxing or resizing it with learned potentials"}, "ground_state": {"method": "r²SCAN", "program": "our DFT code", "energy_above_hull_meV_per_atom": 14, "magnetic_order": "none"}, "notes_on_the_results": {"notes": ["By Löwdin's projections, In's p orbital along the axis of Vzz holds 1.03 electrons, and the two across it 0.83 each on average. These counts move charge from anions to cations, so they compare only between sites with like neighbours, and to about 0.03 electron. In our tests an imbalance of under 0.2 electron followed the gradient poorly.", "At Mg and Pd, a coarser mesh of k-points may change the gradient by up to a quarter, or by 0.04 × 10²¹ V/m² where it is small.", "Where the asymmetry is near 1, Vzz's sign and axis say little."]}, "run_times": {"this_property": ["Our DFT code, r²SCAN single point with electric field gradients (12 atoms, 864 k-points): 19 s on 16 vCPUs (Intel Xeon).", "Our DFT code, r²SCAN single point with electric field gradients (12 atoms, 384 k-points): 38 s on 4 vCPUs (Intel Xeon).", "Our DFT code, r²SCAN single point (12 atoms, 384 k-points): 58 s on 4 vCPUs (Intel Xeon).", "Together these used 11 vCPU-minutes."]}}